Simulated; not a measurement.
{"formula": "Pb2Cl3F", "space_group": "C2/m", "property": "electric field gradients and quadrupole couplings", "method": {"name": "r²SCAN+rVV10", "program": "dft", "known_error": "In our tests on 74 crystals, 83 quadrupole couplings of various elements lay typically 10% from the measured ones, and within 25% four times in five, though small ones can be far off."}, "notes": ["The gradients are for atoms at rest. Vzz is the tensor's principal value of largest size. A coupling is the size of eQVzz/h, for the isotope's tabulated quadrupole moment Q (Stone, IAEA, INDC(NDS)-0833, 2021). A site's number counts its element's sites in the structure's order.", "Spin–orbit coupling is left out, which can move the gradients at and beside Pb. In our tests it moved some heavy elements' by next to nothing, and Bi's in Bi₂Se₃ by over half.", "We haven't compared a gradient at Pb1 and Pb2 with measurement, so the known error doesn't cover it.", "The remaining notes are on the crystal's structure and ground state.", "Without spin–orbit coupling, the gap in r²SCAN+rVV10 of a halide of Tl or Pb is typically about 10% too narrow.", "With spin–orbit coupling a gap in r²SCAN+rVV10 is usually too narrow, so it needn't be nearer the real one than the gap without."], "structure": {"cell": {"a": 15.805, "b": 4.272, "c": 10.472, "beta": 114.34}, "sites": [["Pb", "4i", 0.1051, 0, 0.4332], ["Pb", "4i", 0.3634, 0, 0.1785], ["Cl", "4i", 0.1559, 0, 1.0093], ["Cl", "4i", 0.2775, 0, 0.3833], ["Cl", "4i", 0.4447, 0, 0.7698], ["F", "4i", 0.0664, 0, 0.6492]], "relaxed_in": "r²SCAN+rVV10", "starting_structure": "a calculated one from the Alexandria database"}, "values": {"sites": {"Pb1": {"Vzz_1e21_V_per_m2": 7.22, "asymmetry": 0.04}, "Pb2": {"Vzz_1e21_V_per_m2": -5.23, "asymmetry": 0.1}, "Cl1": {"Vzz_1e21_V_per_m2": -3.65, "asymmetry": 0.79, "Vzz_axis": "at 75° to its shortest bond (to Pb)", "isotope": "35Cl", "quadrupole_coupling_size_MHz": 7.21, "highest_NQR_line_MHz": 3.97}, "Cl2": {"Vzz_1e21_V_per_m2": 2.9, "asymmetry": 0.02, "Vzz_axis": "towards a neighbouring Pb", "isotope": "35Cl", "quadrupole_coupling_size_MHz": 5.72, "highest_NQR_line_MHz": 2.86}, "Cl3": {"Vzz_1e21_V_per_m2": -0.83, "asymmetry": 0.42, "Vzz_axis": "at 61° to its shortest bond (to Pb)", "isotope": "35Cl", "quadrupole_coupling_size_MHz": 1.63, "highest_NQR_line_MHz": 0.838}, "F": {"Vzz_1e21_V_per_m2": 0.42, "asymmetry": 0.79}}}, "ground_state": {"method": "r²SCAN+rVV10", "program": "dft", "energy_above_hull_meV_per_atom": 100, "magnetic_order": "none"}, "notes_on_the_results": {"notes": ["By Löwdin's projections, Cl1's p orbital along the axis of Vzz holds 1.87 electrons, and the two across it 1.79 each on average; Cl2's p orbital along the axis of Vzz holds 1.78 electrons, and the two across it 1.84 each on average; Cl3's p orbital along the axis of Vzz holds 1.84 electrons, and the two across it 1.80 each on average. These counts move charge from anions to cations, so they compare only between sites with like neighbours, and to about 0.03 electron. In our tests an imbalance of under 0.2 electron followed the gradient poorly."]}, "run_times": {"this_property": ["r²SCAN+rVV10 single point with electric field gradients (12 atoms, 135 k-points): 9 s on 16 vCPUs (Intel Xeon).", "r²SCAN+rVV10 single point (12 atoms, 135 k-points): 11 s on 16 vCPUs (Intel Xeon).", "Together these used 5.3 vCPU-minutes."]}}